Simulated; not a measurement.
{"material": "amorphous Zr₆₄Si₃₆", "family": "amorphous metals", "design": {"base": "Zr", "second": "Si", "second_percent": 36, "third": null, "third_percent": 0, "fourth": null, "fourth_percent": 0}, "nominal_atomic_percent": {"Si": 36.0, "Zr": 64.0}, "method": "The learned potential PET-MAD-S 1.6 cooled 6 melts of about 100 atoms (starting temperature 2600 to 2800 K) at 28 to 31 K/ps, with its pressure corrected to DFT's, to 45% of their starting temperature, and then to 300 K in a few ps. r²SCAN then relaxed each glass's atoms and volume at 0 K. So fast a quench leaves more disorder than a real glass has, and the composition may really crystallise or unmix. VASP then calculated the cells in r²SCAN at one k-point, without spin. A cell counts as relaxed if no force is over 0.15 eV/Å. For the moduli, our DFT code relaxed the atoms of each cell further, to a tolerance of 0.01 eV/Å, in r²SCAN at one k-point, at VASP's volume and with spin treated as in VASP. In the cells that gave moduli, atoms moved by up to 0.84 Å, so some of the moduli are of a slightly different structure from the other values'. Our DFT code then relaxed the atoms again under each of six strains, at ±1%. A cell gives no moduli if an atom then moves by over 0.15 Å. The cells that stay elastic may be stiffer than the others. One k-point is coarse for a metal, so a finer mesh could move the moduli either way. The moduli are Voigt's averages, an upper bound. Neighbours are counted within the mean of their solid-angle shells, and their means are over the atoms. The mean bond length averages each kind of bond's median. The formation energy is from the elements' crystals and molecules, whose runs had their own cutoff and k-meshes, with no correction.", "check_against_measurements": {"summary": "Against measurements on amorphous metals, this method's mean error, and its root-mean-square error in a change, were: density 3% high and 9% (31 cases); Young's modulus 9% low and 17% (58 cases, and 2 with no value). Over amorphous materials of all sorts, they were 1% high and 2% for 50 bond lengths, and 1% high and 13% for 53 coordination numbers. No formation energy or thermal conductivity was compared. Magnetisations were compared almost only for alloys rich in Fe, Co and Ni. The spins start parallel, so a dilute alloy can keep a moment here and really be no ferromagnet, as Co₄₅Y₅₅ did, with 0.12 T. Moduli for which DFT relaxed the atoms under strain, as here, weren't compared with measurements. In those that were, a learned potential proposed how the atoms shift, which relaxes them less fully, and so gives stiffer values. So this record's method is probably further below measured moduli, on average, than that comparison shows.", "properties": {"density": {"bar": "missed, with an error in a change of 9%, against a bar of 5.5% and 80% for predicting no change", "least_change_taken_as_resolved": "10%"}, "Young's modulus": {"bar": "unchecked", "least_change_taken_as_resolved": "22%"}}}, "caution": "Some of these results are doubtful; see the notes after them.", "density_g_per_cm3": {"mean": 5.747, "standard_error": 0.009, "cells": 6}, "youngs_modulus_gpa": {"mean": 116.255, "standard_error": 5.338, "cells": 4}, "mean_coordination": {"mean": 11.83, "standard_error": 0.049, "cells": 6}, "mean_bond_length_angstrom": {"mean": 3.045, "standard_error": 0.005, "cells": 6}, "formation_energy_ev_per_atom": {"mean": -0.581, "standard_error": 0.003, "cells": 6}, "reuss_lower_bound_on_youngs_modulus_gpa": 112.117, "neighbours": {"Si": {"Si": {"number": 1.352, "median_distance_angstrom": 2.8}, "Zr": {"number": 8.245, "median_distance_angstrom": 2.817}}, "Zr": {"Si": {"number": 4.638, "median_distance_angstrom": 2.817}, "Zr": {"number": 8.448, "median_distance_angstrom": 3.317}}}, "notes_on_the_results": {"remarks": ["Cell 1 gave no elastic constants. An atom moved by over 0.15 Å under a strain of 1%, which doesn't count as elastic.", "Cell 4 gave no elastic constants. An atom moved by over 0.15 Å under a strain of 1%, which doesn't count as elastic.", "For Si–Si, over half of the pairs counted lie more than 0.4 Å beyond the sum of their covalent radii, so the figures may take in near contacts as well as bonds."]}, "run_times": ["tight r²SCAN relaxation in our DFT code, 6 runs (100 atoms): 29 to 67 s each on 16 vCPUs (AMD EPYC, Intel Xeon).", "r²SCAN relaxations in our DFT code at a strain of each sign, 28 runs (100 atoms): 32 to 194 s each on 16 vCPUs (AMD EPYC, Intel Xeon)."]}